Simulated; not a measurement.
{"material": "amorphous SiO₂/largely crystalline HfO₂ with an oxide layer of P, at 10.9×10¹⁴ cations/cm²", "family": "thinner and thicker dipole layers between amorphous silica and largely crystalline hafnia", "design": {"dopant": "P", "codopant": null, "share": 50, "cations": 12}, "added_cations_1e14_per_cm2": {"P": 10.88}, "method": "Learned potentials made this structure. NEP89 quenched the two films, and PET-MAD relaxed them, and then, with every mass set to 25 u, melted the middle of the stack at 5000 K, held it at 3200 K for 4.5 ps, cooled it to 1400 K in 9 ps and then to 100 K, and relaxed it. r²SCAN at 500 eV (PAW, Γ point, dipole correction) then relaxed it for up to 12 steps, towards 0.12 eV/Å. Atoms tagged 0 stayed where the potentials put them, and those tagged 2 moved as one body. The undoped stacks' and crystalline oxides' values were calculated beforehand in the DFT code, with the same PAW files. A threshold shift is the vacuum step of a blank, which is the same stack with a layer of HfO₂, less this stack's. In trials with P alone, at eight cations a cell, no chain of bonds joined the silica to the hafnia in 3 of 16 cells. The shift of such a cell is that of two separate faces with the oxide between them, and not of a bonded gate stack. The blank's layer has as many cations as this one. What HSE06 adds to the blank is taken from a blank with eight. No cell was tested for whether bonds still join the silica to the hafnia.", "check_against_measurements": "At this dose the method failed its check. With La, Al and Y, mean shifts from the blank were 0.37 V off, where predicting no shift gives 0.29, though the three came out in the measured order. From the stack with no layer, which wasn't the check's zero, they were 0.20 V off. The measured values were interpolated or scaled from other doses, and the other elements and quantities are unchecked at this one. No measured shift was compared for P.", "limits": "There is no silicon channel, gate metal or fixed charge, and the layer was put at the interface by hand. The potentials have no explicit long-range electrostatics. PET-MAD's energies favour large dipoles more than r²SCAN's do, so it probably exaggerates differences between layers. The slab's free faces can set its gap. The melt's height is fixed by an assumed volume for each oxide, which the added thickness mostly repeats.", "note": "This is one small glass. Its step scatters from glass to glass by 0.6 to 1.2 V, depending on the layer, so only the mean of many is a prediction. A state's shares are as the DFT code divides it among the atoms, and another division would give other shares.", "zero_of_the_shifts": "The blank only adds HfO₂ to HfO₂, which should shift nothing, yet its vacuum step lies 0.41 ± 0.05 V from that of the stack with no layer, for an unknown cause. So the zero of these shifts is unsure by about that much, and those from the blank were mostly more negative than the measured ones.", "threshold_shift_of_all_cells_V": {"mean": -1.039, "standard_error": 0.156, "cells": 119, "mean_from_the_stack_with_no_layer": -0.634}, "r2SCAN": {"vacuum_step_hafnia_less_silica_eV": -2.716, "slab_gap_eV": 3.564, "highest_filled_state_shares": {"O": 0.94, "Si": 0.0, "Hf": 0.01, "P": 0.05}, "lowest_empty_state_shares": {"O": 0.39, "Si": 0.0, "Hf": 0.61, "P": 0.0}, "threshold_shift_V": 1.659, "largest_force_left_eV_per_angstrom": 0.1, "dopants": {"P": {"effective_coordination_number": 3.79, "oxygen_bond_angstrom": 1.533, "share_of_its_oxygens_on_Si": 0.05, "share_of_its_oxygens_on_Hf": 0.5}}, "Si_O_Si_bridges": 47, "oxygens_on_one_Si": 2, "O_O_bonds": 0}, "structure_from_the_learned_potentials": {"cell_angstrom": [10.5, 10.5, 32.0], "elements": "O Si O O Si O O O Si O O O Si Si O O Si O O Si Si Si O O O O O O O Si Si O O Si O Si Si O Si O O O O O O O Si O O Si O Si O Si O Si O O O Si O O O Si O O Si Si O O O O O O Hf O O Hf O Hf O Hf O O Hf O O O O O O Hf O O Hf Hf O O Hf O Hf O O O O O O Hf Hf Hf O Hf O Hf Hf O Hf O O O O Hf O O O Hf Hf O O Hf O O O Hf O O Hf O O O Hf O O O O O O O P P P O P O P O O O P O P O O O O P O O O O O P O P O O O O O O O P O O O P", "tags": "111010011110011110000000011011011100110100001000111110100110100100001011222122221211212122112121111122112111112221121122112212211222121112221221111111111111111111111111111111111111111111", "positions_angstrom": [[0.28, 8.631, 12.185], [9.671, 9.738, 11.843], [5.989, 6.19, 8.99], [5.727, 4.44, 7.216], [4.387, 8.156, 11.617], [9.86, 3.636, 5.817], [4.069, 10.345, 7.555], [7.714, 7.862, 10.378], [0.746, 1.728, 11.764], [6.782, 3.815, 9.53], [5.859, 8.086, 12.298], [3.89, 1.062, 5.213], [5.192, 7.603, 6.001], [6.092, 1.089, 10.738], [0.848, 4.713, 9.832], [3.21, 5.762, 9.004], [1.613, 6.008, 9.205], [2.062, 2.992, 5.566], [9.553, 6.292, 5.975], [6.739, 4.906, 8.374], [4.602, 10.347, 6.01], [10.162, 10.208, 6.443], [0.714, 2.523, 7.753], [4.682, 3.587, 5.129], [3.867, 2.398, 7.471], [8.291, 9.266, 12.551], [2.223, 1.248, 12.183], [0.279, 1.008, 5.645], [8.857, 2.223, 8.94], [8.549, 8.702, 9.263], [3.622, 2.554, 5.852], [1.465, 7.13, 10.419], [4.831, 1.388, 11.704], [7.098, 8.783, 11.58], [6.201, 0.14, 6.178], [4.479, 6.776, 8.844], [0.778, 7.139, 11.922], [0.604, 1.573, 10.154], [4.22, 1.172, 8.497], [3.217, 0.877, 9.749], [7.399, 4.626, 5.241], [4.439, 8.884, 5.303], [8.222, 4.952, 7.688], [5.248, 6.187, 5.206], [5.672, 1.378, 9.178], [1.017, 6.368, 7.682], [5.783, 4.693, 5.624], [9.318, 7.638, 8.31], [10.23, 5.912, 11.902], [10.443, 4.481, 11.185], [3.587, 9.551, 11.756], [3.443, 0.62, 11.358], [10.135, 0.696, 12.344], [8.778, 4.847, 6.141], [6.448, 10.039, 10.81], [7.301, 9.563, 6.68], [8.658, 9.953, 5.902], [0.576, 3.302, 12.103], [3.275, 5.672, 14.601], [10.303, 7.266, 7.066], [7.397, 1.934, 11.14], [10.142, 0.188, 7.997], [4.367, 7.405, 7.371], [8.03, 2.985, 10.097], [7.586, 9.566, 8.283], [0.325, 8.695, 6.412], [10.347, 1.604, 8.764], [0.586, 2.57, 6.137], [8.953, 4.035, 10.844], [6.732, 8.081, 6.278], [9.443, 9.69, 10.217], [4.382, 7.854, 10.034], [8.836, 9.372, 24.857], [5.336, 6.649, 25.056], [1.837, 8.124, 26.442], [3.867, 8.023, 22.506], [3.578, 1.728, 26.866], [0.083, 0.287, 25.336], [5.329, 4.12, 24.859], [0.083, 5.536, 25.343], [8.826, 5.063, 21.288], [5.338, 8.123, 26.446], [5.291, 5.794, 21.47], [2.103, 1.96, 21.763], [7.084, 0.285, 25.343], [1.555, 7.493, 21.787], [7.082, 1.725, 26.871], [6.998, 2.847, 23.12], [0.086, 9.419, 26.809], [1.834, 6.649, 25.054], [8.839, 7.446, 19.942], [8.804, 3.647, 22.772], [1.833, 1.4, 25.05], [9.435, 9.377, 18.267], [8.83, 2.872, 26.447], [2.044, 9.278, 22.73], [3.591, 10.47, 23.321], [6.778, 5.735, 19.335], [6.499, 1.681, 21.466], [1.874, 4.75, 21.004], [1.83, 2.871, 26.443], [7.089, 9.419, 26.819], [3.434, 5.045, 23.12], [0.089, 1.886, 15.201], [3.586, 6.979, 26.866], [5.521, 0.035, 21.06], [4.764, 2.555, 22.0], [5.392, 4.178, 22.79], [9.576, 1.654, 19.655], [3.372, 6.428, 21.436], [0.082, 1.724, 26.867], [3.584, 5.536, 25.341], [8.835, 6.65, 25.055], [3.431, 2.78, 17.854], [1.622, 3.601, 22.85], [8.833, 1.402, 25.054], [10.41, 6.369, 21.434], [0.136, 10.085, 23.043], [3.588, 9.421, 26.817], [0.087, 6.977, 26.87], [10.482, 2.68, 23.214], [8.752, 9.419, 22.703], [5.341, 9.37, 24.861], [5.334, 1.398, 25.057], [7.153, 5.392, 23.183], [8.837, 8.123, 26.444], [7.083, 5.535, 25.344], [0.238, 5.229, 23.107], [5.103, 7.906, 17.918], [3.583, 0.286, 25.34], [7.074, 4.167, 26.82], [1.84, 9.37, 24.856], [0.762, 0.766, 20.005], [5.33, 2.873, 26.445], [7.103, 0.121, 23.164], [8.614, 2.05, 21.368], [5.319, 9.467, 22.648], [8.824, 4.122, 24.862], [7.088, 6.975, 26.871], [1.83, 4.12, 24.86], [7.254, 6.402, 21.361], [0.076, 4.167, 26.816], [3.579, 4.17, 26.817], [5.256, 1.731, 17.806], [0.083, 3.391, 19.95], [8.686, 9.933, 15.911], [7.453, 1.333, 19.066], [5.54, 5.773, 15.842], [4.133, 5.429, 15.936], [2.189, 1.015, 20.558], [2.987, 7.036, 13.836], [4.741, 4.212, 18.847], [8.557, 8.836, 19.444], [6.556, 3.562, 20.461], [1.084, 4.499, 19.603], [10.24, 7.894, 16.266], [3.097, 1.617, 19.517], [7.051, 8.901, 18.993], [7.258, 0.07, 15.785], [7.495, 7.487, 16.918], [0.499, 1.456, 16.529], [0.515, 10.3, 16.632], [3.738, 3.988, 16.269], [3.513, 6.861, 19.483], [2.03, 4.12, 18.517], [6.731, 1.984, 17.882], [1.536, 6.787, 13.334], [1.947, 1.757, 16.969], [2.658, 8.648, 17.878], [7.411, 1.486, 16.56], [3.699, 6.912, 12.426], [3.523, 7.501, 18.071], [3.304, 8.227, 14.609], [9.909, 9.228, 16.684], [10.018, 1.822, 17.689], [6.865, 8.224, 22.092], [3.342, 6.321, 17.047], [6.737, 0.233, 14.454], [8.793, 9.892, 20.542], [7.011, 3.539, 17.996], [2.587, 10.107, 20.982], [6.514, 8.348, 17.538], [6.319, 9.753, 16.791], [9.249, 7.553, 22.462], [0.399, 5.836, 19.441], [6.2, 4.35, 19.192]]}, "structure_after_r2SCAN": {"cell_angstrom": [10.5, 10.5, 32.0], "elements": "O Si O O Si O O O Si O O O Si Si O O Si O O Si Si Si O O O O O O O Si Si O O Si O Si Si O Si O O O O O O O Si O O Si O Si O Si O Si O O O Si O O O Si O O Si Si O O O O O O Hf O O Hf O Hf O Hf O O Hf O O O O O O Hf O O Hf Hf O O Hf O Hf O O O O O O Hf Hf Hf O Hf O Hf Hf O Hf O O O O Hf O O O Hf Hf O O Hf O O O Hf O O Hf O O O Hf O O O O O O O P P P O P O P O O O P O P O O O O P O O O O O P O P O O O O O O O P O O O P", "tags": "111010011110011110000000011011011100110100001000111110100110100100001011222122221211212122112121111122112111112221121122112212211222121112221221111111111111111111111111111111111111111111", "positions_angstrom": [[0.293, 8.643, 12.191], [9.676, 9.735, 11.82], [5.984, 6.183, 9.0], [5.727, 4.44, 7.216], [4.407, 8.169, 11.567], [9.86, 3.636, 5.817], [4.069, 10.345, 7.555], [7.713, 7.86, 10.372], [0.745, 1.725, 11.754], [6.79, 3.822, 9.536], [5.862, 8.08, 12.279], [3.89, 1.062, 5.213], [5.192, 7.603, 6.001], [6.092, 1.095, 10.735], [0.859, 4.721, 9.839], [3.212, 5.77, 9.03], [1.613, 6.016, 9.198], [2.062, 2.992, 5.566], [9.553, 6.292, 5.975], [6.739, 4.906, 8.374], [4.602, 10.347, 6.01], [10.162, 10.208, 6.443], [0.714, 2.523, 7.753], [4.682, 3.587, 5.129], [3.867, 2.398, 7.471], [8.303, 9.253, 12.538], [2.214, 1.224, 12.181], [0.279, 1.008, 5.645], [8.856, 2.214, 8.957], [8.546, 8.697, 9.252], [3.622, 2.554, 5.852], [1.456, 7.153, 10.4], [4.828, 1.377, 11.707], [7.102, 8.785, 11.567], [6.201, 0.14, 6.178], [4.479, 6.776, 8.844], [0.784, 7.154, 11.9], [0.62, 1.578, 10.148], [4.22, 1.172, 8.497], [3.219, 0.863, 9.75], [7.399, 4.626, 5.241], [4.439, 8.884, 5.303], [8.222, 4.952, 7.688], [5.248, 6.187, 5.206], [5.669, 1.382, 9.181], [1.017, 6.368, 7.682], [5.783, 4.693, 5.624], [9.318, 7.638, 8.31], [10.261, 5.912, 11.919], [10.457, 4.484, 11.188], [3.584, 9.54, 11.77], [3.442, 0.61, 11.352], [10.122, 0.697, 12.312], [8.778, 4.847, 6.141], [6.457, 10.045, 10.807], [7.301, 9.563, 6.68], [8.658, 9.953, 5.902], [0.596, 3.301, 12.105], [3.312, 5.478, 14.351], [10.303, 7.266, 7.066], [7.386, 1.947, 11.149], [10.142, 0.188, 7.997], [4.367, 7.405, 7.371], [8.032, 2.992, 10.106], [7.586, 9.566, 8.283], [0.325, 8.695, 6.412], [10.347, 1.604, 8.764], [0.586, 2.57, 6.137], [8.971, 4.034, 10.847], [6.732, 8.081, 6.278], [9.45, 9.677, 10.206], [4.404, 7.908, 9.987], [8.697, 8.95, 24.545], [5.198, 6.227, 24.744], [1.699, 7.701, 26.13], [3.718, 7.668, 22.196], [3.44, 1.306, 26.554], [-0.056, -0.135, 25.024], [5.191, 3.698, 24.547], [-0.055, 5.114, 25.03], [8.679, 4.715, 20.959], [5.2, 7.701, 26.134], [5.143, 5.472, 21.216], [1.937, 1.595, 21.416], [6.946, -0.137, 25.031], [1.402, 7.118, 21.519], [6.944, 1.303, 26.559], [6.846, 2.469, 22.795], [-0.052, 8.996, 26.497], [1.696, 6.227, 24.742], [8.669, 7.151, 19.581], [8.648, 3.288, 22.442], [1.694, 0.977, 24.738], [9.186, 9.156, 17.943], [8.692, 2.45, 26.135], [1.906, 8.911, 22.407], [3.449, 10.1, 23.008], [6.571, 5.433, 19.034], [6.34, 1.329, 21.123], [1.688, 4.405, 20.702], [1.692, 2.449, 26.131], [6.951, 8.997, 26.507], [3.282, 4.655, 22.813], [-0.136, 1.725, 14.908], [3.447, 6.557, 26.554], [5.374, -0.328, 20.752], [4.601, 2.19, 21.671], [5.252, 3.802, 22.466], [9.401, 1.287, 19.33], [3.225, 6.063, 21.152], [-0.056, 1.302, 26.555], [3.446, 5.114, 25.029], [8.697, 6.228, 24.743], [3.226, 2.453, 17.518], [1.467, 3.22, 22.527], [8.695, 0.98, 24.741], [10.268, 6.006, 21.128], [-0.015, 9.703, 22.741], [3.45, 8.999, 26.505], [-0.051, 6.555, 26.558], [10.328, 2.306, 22.877], [8.602, 9.046, 22.387], [5.203, 8.948, 24.549], [5.196, 0.976, 24.745], [7.028, 5.002, 22.87], [8.699, 7.701, 26.131], [6.945, 5.112, 25.032], [0.075, 4.847, 22.804], [4.864, 7.681, 17.623], [3.445, -0.137, 25.028], [6.935, 3.745, 26.508], [1.702, 8.948, 24.544], [0.584, 0.394, 19.671], [5.192, 2.451, 26.133], [6.962, -0.256, 22.862], [8.45, 1.724, 21.028], [5.179, 9.1, 22.334], [8.686, 3.7, 24.55], [6.949, 6.553, 26.559], [1.692, 3.698, 24.548], [7.112, 6.051, 21.047], [-0.063, 3.745, 26.504], [3.441, 3.748, 26.505], [5.058, 1.434, 17.468], [-0.08, 3.029, 19.65], [8.432, 9.652, 15.577], [7.22, 1.035, 18.778], [5.435, 5.386, 15.828], [4.009, 5.13, 15.74], [2.015, 0.646, 20.214], [3.071, 6.931, 13.732], [4.536, 3.875, 18.587], [8.349, 8.541, 19.12], [6.374, 3.28, 20.19], [0.9, 4.15, 19.3], [10.027, 7.644, 15.975], [2.916, 1.244, 19.168], [6.833, 8.615, 18.714], [7.011, -0.194, 15.482], [7.271, 7.246, 16.63], [0.272, 1.221, 16.206], [0.26, 10.066, 16.271], [3.522, 3.697, 15.975], [3.374, 6.547, 19.225], [1.86, 3.793, 18.222], [6.529, 1.694, 17.578], [1.589, 6.836, 13.306], [1.727, 1.474, 16.65], [2.395, 8.31, 17.682], [7.233, 1.209, 16.276], [3.724, 6.872, 12.308], [3.317, 7.204, 17.821], [3.508, 8.002, 14.616], [9.668, 8.981, 16.347], [9.807, 1.562, 17.389], [6.714, 7.866, 21.783], [3.152, 6.019, 16.803], [6.44, 0.006, 14.18], [8.599, 9.582, 20.238], [6.812, 3.241, 17.717], [2.414, 9.741, 20.656], [6.282, 8.093, 17.252], [6.095, 9.505, 16.519], [9.07, 7.178, 22.12], [0.214, 5.485, 19.132], [5.997, 4.046, 18.904]]}, "run_times": ["melt and quench of 2 cells with the learned potential PET-MAD, 64 runs (186 atoms): 3,452 to 8,199 s each on 4 vCPUs (AMD EPYC, Intel Xeon).", "r²SCAN relaxation, 126 runs (186 atoms): 158 to 898 s each on 16 vCPUs (AMD EPYC, Intel Xeon).", "HSE06 single point, 4 runs (186 atoms): 742 to 1,096 s each on 16 vCPUs (AMD EPYC)."]}